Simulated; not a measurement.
{"formula": "In2SiSeS2", "space_group": "P-1", "property": "spin–orbit splittings at the band edges", "method": {"name": "r²SCAN with spin–orbit coupling", "program": "dft", "known_error": "In our tests on 11 semiconductors with no atom heavier than tellurium, r²SCAN's split-off energies were typically 5% under the measured ones (in Carrier and Wei, arXiv:cond-mat/0403409), while its gaps are usually too narrow, and its spin splittings have had only one test against measurement (Sakano et al., arXiv:1205.3005)."}, "notes": ["The bands, and so the gap, were made self-consistent with spin–orbit coupling, with no atom moved.", "The crystal has an inversion, which with time reversal keeps every level twofold, so no band's spins are split.", "Coordinates of k are in the reciprocal axes of the conventional cell.", "The remaining notes are on the crystal's structure and ground state.", "The gap in r²SCAN+rVV10 is typically 20 to 30% too narrow, by our tests."], "values": {"r²SCAN_gap_without_the_coupling_eV": 1.45, "r²SCAN_gap_with_the_coupling_eV": 1.43, "valence_top_at": "near k = (0.56, −0.38, 0.17)", "conduction_bottom_at": "near k = (0.18, 0.04, 0.31)", "valence_spin_splitting_meV": 0, "valence_spin_splitting_coefficient_α_eV_Å": 0, "conduction_spin_splitting_meV": 0, "conduction_spin_splitting_coefficient_α_eV_Å": 0}, "structure": {"cell": {"a": 6.385, "b": 6.67, "c": 8.23, "alpha": 113.75, "beta": 93.2, "gamma": 102.16}, "sites": [["In", "2i", 0.0146, 0.3762, 0.1477], ["In", "2i", 0.2778, 0.2454, 0.6003], ["Si", "2i", 0.4501, 0.0745, 0.1806], ["Se", "2i", 0.3097, 0.7523, 0.566], ["S", "2i", 0.1277, 0.0224, 0.2253], ["S", "2i", 0.5015, 0.7538, 0.995]], "relaxed_in": "r²SCAN+rVV10", "starting_structure": "a calculated one from the Open Quantum Materials Database"}, "ground_state": {"method": "r²SCAN+rVV10", "program": "dft", "energy_above_hull_meV_per_atom": 107, "magnetic_order": "none"}, "notes_on_the_results": {"notes": ["Without the coupling, neither edge is a threefold level that lies clear of the other bands, so no split-off energy is given."]}, "run_times": {"this_property": ["r²SCAN single point (12 atoms, 36 k-points): 10 s on 4 vCPUs (AMD EPYC).", "r²SCAN single point (12 atoms, 144 k-points): 10 s on 16 vCPUs (AMD EPYC).", "r²SCAN single point with band energies, 3 runs (12 atoms, 36 k-points): from 11 s (bands at 75 k-points) to 13 s (bands at 90 k-points) on 16 vCPUs (AMD EPYC), summing to 36 s.", "r²SCAN+SOC single point with band energies (12 atoms, 36 k-points, with a search for the band edges over many further k-points): 18 s on 16 vCPUs (AMD EPYC).", "Together these used 18 vCPU-minutes."]}}